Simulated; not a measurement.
{"molecule": "AlCpH2", "what": "The cross section and rate for the ionisation of (cyclopentadienyl)dihydridoaluminium by electrons, with its polarisability, in the gas", "formula": "C5H7Al", "ligands": {"Cp": "cyclopentadienyl"}, "about": "Each species is calculated as one molecule in vacuum, in its lowest form found. Molecules are chosen to fill series, and some have never been made.", "series": ["The ions of MCpH2, in the gas", "The ions of AlH2X, in the gas", "The ions of AlCpX2, in the gas", "The ions of AlCpHₙ, in the gas"], "method": {"structure": "The lowest form found of the neutral, a singlet, from starts that the learned potential OrbMol-v2 proposed. It was relaxed in ωB97X-D3(BJ), in PySCF.", "cross_section": "The binary-encounter-Bethe (BEB) model of Kim and Rudd (Phys. Rev. A 50, 3954), a formula with no fitted constant, on the binding and kinetic energies of Hartree–Fock orbitals from PySCF 2.15.1. Those are in def2-TZVP. The level with the largest share (99%) of the orbital that ωB97X-D3(BJ)'s ion lacks is moved to ωB97M-V's vertical ionisation energy, as is any that lies above that, and the others keep Hartree–Fock's energies, which are often too deep. The rates depend strongly on those levels, so they're rougher than the peak. It's the total over all the ions that a collision gives, but leaves out excitation followed by autoionisation. Orbitals of like energies are listed together. Atoms beyond Ne have that basis uncontracted, and SBKJC core potentials, after Huo and Kim (Chem. Phys. Lett. 319, 576). Ionisation from those cores is left out.", "on_G₀W₀'s_levels": "The same sum, on ωB97X-D3(BJ)'s orbitals in that basis, with their binding energies from PySCF's G₀W₀ (density-fitted, by analytic continuation), and with no level moved. Each estimates a band of the photoelectron spectrum, without spin–orbit coupling, though beyond about 20 eV a real band often breaks up into satellites. Levels that DFT puts deeper than 40 eV only keep DFT's energies, and are marked so. A level's make-up is Löwdin's, in the free atoms' orbitals.", "dipole_and_polarisability": "ωB97M-V without its VV10 term, in PySCF, with all electrons in x2c-TZVPPall and diffuse functions. The polarisability is the electronic part alone, from the dipole in small static fields."}, "checks_against_measurements": ["On 13 measured peak cross sections of main-group molecules (etchants, CO2 and halides of Si, Ga, Ge and Sn), BEB on Hartree–Fock's levels is off by a mean of 1.54 Å² (20.6%), and it misses the limits that were set beforehand (20% in values, 50% in their differences, and 85% of those with the right sign). Its mean signed error is -9.8%, and its largest is 3.71 Å². Its differences between related molecules are 38% off, and 10 of the 11 that are clearly not zero have the right sign. On those 13, BEB on G₀W₀'s levels is off by 22.7%, and misses the limits too. On 7 more (alcohols, oxides of nitrogen and C2H2), which are too few to judge, the two are off by 12.5% and 20.6%, or 16.1% and 19.5% with a rough value for SiMe4.", "The rates, and the cross sections away from the peak, aren't checked.", "On 240 measured photoelectron bands up to 20 eV, of 50 small closed-shell molecules with no metal (matched in order), G₀W₀ is off by a mean of 0.24 eV (1.6%) and at most 1.0 eV, which passes the limit of 3% that was set beforehand. On 58 measured first bands of closed shells, many with heavy atoms, G₀W₀ is off by a mean of 0.15 eV (1.3%) and at most 0.5 eV, which passes the limit of 3% that was set beforehand. Radicals' aren't checked.", "On 16 measured polarisabilities (of hydrides, halides, three metallocenes and OsO4), ωB97M-V is off by a mean of 0.31 Å³ (3.6%), which passes the limit of 6% that was set beforehand, as do its trends. It had no case like this one, so this counts as unchecked."], "vertical_ionisation_energy_eV": {"ωB97M-V": 8.52, "PBE0-D3(BJ)": 8.31, "r²SCAN-D4": 8.2, "B2GP-PLYP-D3(BJ)": 8.53, "CCSD(T)": 8.61}, "Hartree–Fock_orbitals_[binding_eV,kinetic_eV,electrons]": [[8.6, 26.9, 2, "moved to the ionisation energy"], [9.8, 26.6, 2], [11.5, 15.6, 2], [12.7, 14.6, 2], [14.8, 36.7, 4], [15.5, 34.1, 4], [16.7, 18.5, 2], [19.7, 25.9, 2], [20.6, 35.8, 4], [26.7, 41.1, 4], [32.7, 36.8, 2], [306.2, 435.9, 10]], "BEB_cross_section_Å²": {"10 eV": 0.359, "12 eV": 1.18, "15 eV": 2.79, "20 eV": 5.89, "30 eV": 10.4, "50 eV": 13.8, "70 eV": 14.3, "100 eV": 13.7, "200 eV": 10.6, "500 eV": 6.08, "1000 eV": 3.66}, "its_peak": {"eV": 68, "Å²": 14.3}, "BEB_rate_coefficient_for_Maxwellian_electrons_m³_per_s": {"kT = 2 eV": {"value": 6e-16, "with_the_methods'_highest_and_lowest_ionisation_energies": [5.8e-16, 6.9e-16]}, "kT = 3 eV": {"value": 4e-15, "with_the_methods'_highest_and_lowest_ionisation_energies": [4e-15, 4.4e-15]}, "kT = 5 eV": {"value": 2.3e-14, "with_the_methods'_highest_and_lowest_ionisation_energies": [2.3e-14, 2.4e-14]}, "kT = 10 eV": {"value": 1.1e-13, "with_the_methods'_highest_and_lowest_ionisation_energies": [1.1e-13, 1.1e-13]}}, "on_G₀W₀'s_levels": {"G₀W₀_levels_[binding_eV,kinetic_eV,electrons,make-up]": [[8.7, 26.5, 2, "58% C 2p, 35% H 1s"], [9.7, 28.2, 2, "89% C 2p"], [11.1, 18.0, 2, "37% C 2p, 35% H 1s"], [12.1, 15.0, 2, "48% H 1s, 20% Al 3s"], [13.6, 37.2, 4, "78% C 2p"], [14.3, 35.0, 4, "70% C 2p, 27% H 1s"], [15.2, 19.1, 2, "71% C 2p"], [18.0, 26.3, 2, "57% C 2p, 29% H 1s"], [18.5, 36.6, 4, "48% C 2p, 25% C 2s"], [23.1, 41.9, 4, "55% C 2s, 30% C 2p"], [27.7, 37.2, 2, "60% C 2s, 26% C 2p"], [280.2, 435.4, 10, "99% C 1s", "DFT's"]], "BEB_cross_section_Å²": {"10 eV": 0.311, "12 eV": 1.17, "15 eV": 3.08, "20 eV": 6.67, "30 eV": 11.6, "50 eV": 15.2, "70 eV": 15.7, "100 eV": 14.9, "200 eV": 11.5, "500 eV": 6.58, "1000 eV": 3.95}, "its_peak": {"eV": 67, "Å²": 15.7}, "BEB_rate_coefficient_for_Maxwellian_electrons_m³_per_s": {"kT = 2 eV": 6.1e-16, "kT = 3 eV": 4.3e-15, "kT = 5 eV": 2.5e-14, "kT = 10 eV": 1.2e-13}, "agreement": "Its first level, at 8.70 eV, is 2% above ωB97M-V's vertical ionisation energy. Its peak is 10% above that on Hartree–Fock's levels, and its rate at kT = 3 eV is 7% above theirs."}, "in_ωB97M-V": {"dipole_moment_D": 1.88, "mean_polarisability_Å³": 11.9}, "atoms_in_ωB97X-D3(BJ)_Å": "Al 0.000 0.000 0.000; C 2.045 0.719 0.545; C 1.408 1.862 -0.034; C 0.294 2.190 0.756; C 0.224 1.255 1.837; C 1.344 0.388 1.735; H 2.943 0.225 0.173; H 1.691 2.341 -0.971; H -0.437 2.969 0.540; H -0.523 1.244 2.631; H 1.559 -0.457 2.388; H -0.789 0.440 -1.307; H -0.204 -1.542 0.358", "run_times": ["ωB97X-D3(BJ) relaxations of a neutral species, with its vibrations, and its single points in four functionals and with spin–orbit coupling, and its ions at that structure, its Hartree–Fock orbitals and its dipole in small fields, in PySCF (13 atoms): 394 s on 4 vCPUs (AMD EPYC).", "ωB97X-D3(BJ) single points of a neutral and its cation, with the neutral's Hartree–Fock orbitals and G0W0 levels, in PySCF (13 atoms): 43 s on 4 vCPUs (Intel Xeon)."]}